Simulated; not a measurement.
{"formula": "IrPdCuGa", "space_group": "F-43m", "property": "Mössbauer parameters", "of": {"nucleus": "193Ir"}, "method": {"name": "r²SCAN", "program": "dft", "known_error": "In our tests its isomer shifts missed 7 measured ones by 0.12 mm/s on average, of a range of 2.5, but none was in an alloy."}, "notes": ["The parameters are for atoms at rest. They are calculated with harder PAW data than usual. Velocities are for the γ ray of 73 keV.", "The isomer shift is against Ir metal, from the density at the nucleus by a straight line that is fitted to the measured shifts of 7 sites. So few sites make the known error itself unsure, and five of them are complex ions, which we calculated in salts of our own choice.", "The values leave out spin–orbit coupling."], "structure": {"cell": {"a": 5.994}, "sites": [["Ir", "4a", 0, 0, 0], ["Pd", "4b", 0.5, 0.5, 0.5], ["Cu", "4c", 0.25, 0.25, 0.25], ["Ga", "4d", 0.75, 0.75, 0.75]], "relaxed_in": "r²SCAN", "starting_structure": "a calculated one from the Alexandria database"}, "values": {"sites": {"Ir": {"isomer_shift_mm_per_s": -1.19, "quadrupole_splitting_mm_per_s": 0}}}, "ground_state": {"method": "r²SCAN", "program": "dft", "energy_above_hull_meV_per_atom": 34, "magnetic_order": "none"}, "notes_on_the_results": {"notes": ["By Löwdin's projections, Ir's d orbitals hold 8.27 electrons. These counts move charge from anions to cations, so they compare only between sites with like neighbours, and to about 0.03 electron."]}, "run_times": {"this_property": ["r²SCAN single point with electric field gradients, 2 runs (4 atoms, 800 eV cutoff): 38 s (19×19×19 k-mesh) and 89 s (26×26×26 k-mesh) on 4 vCPUs (AMD EPYC).", "r²SCAN single point (4 atoms, 16×16×16 k-mesh): 18 s on 4 vCPUs (AMD EPYC).", "Together these used 9.7 vCPU-minutes."]}}